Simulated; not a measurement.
{"formula": "TiMnCo2Ir2In2", "space_group": "P-4m2", "property": "orbital make-up of the electronic states", "method": {"name": "r²SCAN, with Löwdin's projections of the states", "program": "our DFT code", "known_error": "In our tests on 61 crystals, our DFT code and VASP agreed within 0.05 eV on a centre and 1 point on a share nine times in ten, but another choice of orbitals often changes a share by 10 to 60% of itself, and typically moves a centre by 0.1 eV, or by 0.3 for an early metal's d and 0.7 for a metal's p."}, "notes": ["Our DFT code projects the states on free atoms' orbitals, made orthogonal by Löwdin's method, and our own script averages over energy, so counts and shares are approximate.", "A shell's centre is the mean energy of the middle 80% of its filled states, over all its element's atoms, and its marks are the means around their 10% and 90% points. Its count includes its share of the bonds, so a formally empty shell has one too.", "Energies are from the Fermi level, and states are counted down to −12 eV, or −17 for Ti 3d, In 5s and In 5p. A shell may have gaps between its marks, so its centre is a mean and needn't be a level. Weight in a distant band can pull a mark far out, and the centre too.", "Densities of states are of both spins, and are converged to about 5%, except beside narrow peaks and in dips. Those at the Fermi level are averaged over about 0.1 eV, so beside a steep edge they take in its tail.", "The rest of the states lies in shells that aren't named, such as most elements' outer s, or in no orbital, as between the atoms. Most metals' empty p shells aren't projected on, so their neighbours' counts and shares take in part of that weight.", "These states are calculated without spin–orbit coupling, which would split In 5p and Ir 5d.", "The remaining notes are on the crystal's structure and ground state.", "r²SCAN puts the magnetic metals Cr, Fe and Co too low in energy beside many of their compounds, so one that has been made can seem unstable, most of all where that element is among its competing phases.", "r²SCAN can give a metal moments that are too large, or that the real one lacks, and can choose the wrong order."], "structure": {"cell": {"a": 4.348, "c": 6.287}, "sites": [["Ti", "1a", 0, 0, 0], ["Mn", "1c", 0.5, 0.5, 0.5], ["Co", "2g", 0, 0.5, 0.2521], ["Ir", "2g", 0, 0.5, 0.7523], ["In", "1b", 0.5, 0.5, 0], ["In", "1d", 0, 0, 0.5]], "relaxed_in": "r²SCAN", "starting_structure": "a calculated one from the Open Quantum Materials Database"}, "values": {"filled_shells": {"Ti 3d": {"electrons_per_atom": 2.8, "centre_eV": -2.36, "lower_mark_eV": -4.9, "upper_mark_eV": -0.6}, "Mn 3d": {"electrons_per_atom": 5.6, "centre_eV": -2.52, "lower_mark_eV": -4.3, "upper_mark_eV": -0.8}, "Co 3d": {"electrons_per_atom": 7.9, "centre_eV": -1.79, "lower_mark_eV": -3.5, "upper_mark_eV": -0.6}, "Ir 5d": {"electrons_per_atom": 8.1, "centre_eV": -2.84, "lower_mark_eV": -4.6, "upper_mark_eV": -1.1}, "In 5s": {"electrons_per_atom": 1.2, "centre_eV": -6.87, "lower_mark_eV": -8.8, "upper_mark_eV": -2.5}, "In 5p": {"electrons_per_atom": 2.6, "centre_eV": -3.68, "lower_mark_eV": -6.3, "upper_mark_eV": -0.9}}, "states_at_the_fermi_level_per_eV_per_atom": 0.33, "mean_states_per_eV_per_atom_in_ranges_from_the_fermi_level": {"−1.5 to 0 eV": 1.12, "−0.3 to 0 eV": 0.41, "0 to 0.3 eV": 0.29, "0 to 1.5 eV": 0.36}, "shares_at_the_fermi_level_percent": {"Co 3d": 33, "Ir 5d": 18, "Ti 3d": 15, "In 5p": 13, "Mn 3d": 10, "In 5s": 1, "the rest": 10}, "states_at_the_fermi_level_per_eV_per_atom_of_its_element": {"Ti 3d": 0.38, "Mn 3d": 0.28, "Co 3d": 0.43, "Ir 5d": 0.24, "In 5s": 0.013, "In 5p": 0.17}}, "ground_state": {"method": "r²SCAN", "program": "our DFT code", "energy_above_hull_meV_per_atom": 76, "magnetic_order": "ferromagnetic"}, "notes_on_the_results": {"notes": ["Within 1.5 eV of the Fermi level the density of states, per eV and atom and averaged over about 0.1 eV, is highest (2.04) at the lower end of that range. Within 1.5 eV of the Fermi level it is lowest (0.22) at +0.45 eV."]}, "run_times": {"this_property": ["Our DFT code, r²SCAN single point with density of states (8 atoms, 384 k-points, 2,475-point k-mesh for the density of states, spin-polarised): 62 s on 16 vCPUs (AMD EPYC)."]}}